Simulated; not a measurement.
{"formula": "Ca2PaP3", "space_group": "C2/m", "property": "Bader charges", "method": {"name": "r²SCAN, with Bader's analysis of the density", "program": "our DFT code", "known_error": "In our tests on over 100 crystals, our DFT code's and VASP's mean charges of an element differed by 0.01 e in the median, and by about 0.3 e at most, in perchlorates, where our DFT code's match a calculation with all the electrons."}, "notes": ["A Bader charge is not an oxidation state: in a salt it's usually smaller, and in an alloy it also counts how the atoms share the space.", "Our own script averages the atoms' charges, and gives any maximum of the density on a bond between two like atoms of a non-metal or metalloid to those atoms.", "The values leave out spin–orbit coupling.", "The remaining notes are on the crystal's structure and ground state.", "Few compounds of Pa have been made, so a missing competing phase is likelier than usual.", "The gap in r²SCAN is typically 20 to 30% too narrow, by our tests."], "structure": {"cell": {"a": 7.106, "b": 12.304, "c": 7.058, "beta": 109.64}, "sites": [["Ca", "2a", 0, 0, 0], ["Ca", "2d", 0, 0.5, 0.5], ["Ca", "4g", 0, 0.3373, 0], ["Pa", "4h", 0, 0.1675, 0.5], ["P", "4i", 0.2265, 0, 0.7319], ["P", "8j", 0.2473, 0.1757, 0.27]], "relaxed_in": "r²SCAN", "starting_structure": "a calculated one from the Alexandria database"}, "values": {"mean_charges_e": {"Ca": 1.46, "Pa": 2.03, "P": -1.65}, "mean_basin_volumes_Å3": {"Ca": 13.9, "Pa": 20.2, "P": 32.4}}, "ground_state": {"method": "r²SCAN", "program": "our DFT code", "energy_above_hull_meV_per_atom": 0, "magnetic_order": "none"}, "run_times": {"this_property": ["Our DFT code, r²SCAN single point with Bader charges (12 atoms, 135 k-points): 74 s on 4 vCPUs (Intel Xeon)."]}}